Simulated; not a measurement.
{"formula": "NiRh4Al3", "space_group": "P4/mmm", "property": "surface energy and work function", "of": {"face": "(1 0 1)", "terminations": ["2 Rh, with 2 Al at 0.85 Å beneath it as cut", "NiAl, with 2 Rh at 0.86 Å beneath it as cut"]}, "method": {"name": "r²SCAN on a slab", "program": "dft", "known_error": "In our r²SCAN tests on four faces of Fe and Ni, work functions were 0.25 to 1.0 eV too low, and Fe's mean surface energy matched measurement; other magnets' are untested."}, "notes": ["The slab was started in the crystal's magnetic order, and no other was tried at the face.", "The surface stress is rough: in our test on one face of a metal, it went from 0.8 to 1.9 N/m with the mesh and the thickness.", "The moments are sizes, for each element's outermost atoms, however deep those lie. Each is within a sphere whose radius is about 0.4 of its atom's shortest bond, so a change in that bond at the face changes the value by that alone.", "The cut breaks 26.3 Rh–Al (2.56 to 2.58 Å), 19.7 Rh–Rh (2.96 to 3.00 Å), 13.1 Ni–Rh (2.57 Å), 9.9 Al–Al (2.96 to 2.97 Å) and 9.9 Ni–Al (2.96 to 2.97 Å) bonds per nm², for the two new faces together.", "The slab's two sides differ, so its energy and stress are their means, and any pair of numbers is in the order of the terminations.", "The slab is bare and stoichiometric. A learned potential (PET-OMat) chose its cut and starting positions, from which r²SCAN relaxed it, with its middle held. A reconstruction may have been missed, and no other thickness was tried.", "The remaining notes are on the crystal's structure and ground state.", "r²SCAN can give a metal moments that are too large, or that the real one lacks, and can choose the wrong order."], "caution": "The crystal's structure or ground state is in some doubt; see the notes after the results.", "structure": {"cell": {"a": 4.194, "c": 5.929}, "sites": [["Ni", "1a", 0, 0, 0], ["Rh", "4i", 0, 0.5, 0.2517], ["Al", "1b", 0, 0, 0.5], ["Al", "1c", 0.5, 0.5, 0], ["Al", "1d", 0.5, 0.5, 0.5]], "relaxed_in": "r²SCAN", "starting_structure": "a calculated one from the Alexandria database", "slab": {"atoms": 48, "thickness_A": 10.3, "surface_cell": {"a": 7.27, "b": 8.37, "gamma": 90.0}}}, "values": {"mean_surface_energy_J_per_m2": 2.65, "work_function_eV": [4.55, 4.26], "mean_tensile_surface_stress_averaged_over_directions_N_per_m": 2.1, "outer_atoms_move_out_from_slab_middle_A": [{"Rh": -0.15}, {"Al": -0.13, "Ni": -0.1}], "moment_within_spheres_of_topmost_atoms_μB": [{"Ni": 1.16}, {"Ni": 1.04}], "their_moment_within_spheres_in_the_crystal_μB": [{"Ni": 1.13}, {"Ni": 1.13}]}, "ground_state": {"method": "r²SCAN", "program": "dft", "energy_above_hull_meV_per_atom": 5, "magnetic_order": "ferromagnetic", "kind_of_order_is_decided_in_this_method": false}, "notes_on_the_results": {"notes": ["Another cut of this face gives 2.65 J/m², as the mean of its two sides.", "Another cut of this face gives 2.64 J/m².", "The remaining notes are on the crystal's structure and ground state.", "The magnetic order is undecided, since an order that lay near or below parallel spins in rougher runs has no final run on this structure."]}, "run_times": {"this_property": ["The learned potential PET-OMat, first guess at the structure, which DFT may not use (16 atoms): 10 s on 4 vCPUs (AMD EPYC).", "The learned potential PET-OMat, screening and relaxations of candidate slabs, 5 runs: from 21 s (at most 96 atoms, 1 face) to 75 s (at most 96 atoms, 11 faces) on 16 vCPUs, summing to 3.4 min.", "r²SCAN relaxation in a fixed cell, 5 runs (spin-polarised, cell with vacuum): from 52 s (32 atoms, 45 k-points, 4 steps) to 4.6 min (48 atoms, 25 k-points, 5 steps) on 16 vCPUs, summing to 12 min.", "r²SCAN single point, 8 runs (spin-polarised): from 27 s (16 atoms, 1,040 k-points) to 3.6 min (32 atoms, 130 k-points, cell with vacuum) on 16 vCPUs, summing to 16 min.", "Together these used 8.5 vCPU-hours.", "These runs were for 5 cuts of its faces together."]}}